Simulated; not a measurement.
{"formula": "LuBiO3", "space_group": "R3c", "property": "vacancy", "of": {"defect": "Lu vacancy", "charge": 0}, "method": {"name": "r²SCAN supercell, relaxed in a fixed cell", "program": "dft", "known_error": "In 25 pure metals the vacancy's energy was 0.3 eV from the measured one on average and up to 1.1 eV off, and five vacancies other than O's in compounds with a gap were 0.2 to 1.1 eV too low; no alloy or metallic compound was checked, and of magnetic compounds only two oxides, whose O vacancies were 0.3 and 0.9 eV too high."}, "notes": ["Only the neutral defect was calculated, though in a crystal with a gap a charged one may cost less.", "The values leave out spin–orbit coupling.", "The remaining notes are on the crystal's structure and ground state.", "With spin–orbit coupling a gap in r²SCAN is usually too narrow, so it needn't be nearer the real one than the gap without."], "caution": "The crystal's structure or ground state is in some doubt; see the notes after the results.", "structure": {"cell": {"a": 5.955, "c": 14.895}, "sites": [["Lu", "6a", 0, 0, 0], ["Bi", "6a", 0, 0, 0.2121], ["O", "18b", 0.0369, 0.4258, 0.2755]], "relaxed_in": "r²SCAN", "starting_structure": "a calculated one from the Materials Project"}, "values": {"formation_energy_with_its_atom_put_in_its_element_eV": null, "element_as": null, "change_of_net_moment_muB": null}, "ground_state": {"method": "r²SCAN", "program": "dft", "energy_above_hull_meV_per_atom": 42, "magnetic_order": "none"}, "notes_on_the_results": {"notes": ["Its energy isn't settled. Of the 21 atoms over 5.3 Å away, it moves 1 by more than the 0.5 Å that is allowed. The largest such move is O's 0.53 Å, so the supercell may be too small for it, or the crystal unstable. In a supercell of 60 atoms that repeats every 10.4 Å, the calculation gave 11.43 eV for the vacancy, against hcp Lu (space group P6_3/mmc, ferromagnetic in r²SCAN, unlike the real metal; the moments lower that metal by about 25 meV per Lu atom). The cell's net moment changed by 1.00 μB. A lone vacancy's energy in this crystal may be very different, so nothing here counts as a value. A learned potential (PET-OMat) gave DFT its first guess. Six further starting structures for DFT had a new bond between two of the vacancy's anions, or one anion moved into the empty site. Those gave no clearly lower form.", "The remaining notes are on the crystal's structure and ground state.", "Another structure of this formula, one built by analogy in space group C2/c, lies 11 meV per atom below the crystal.", "Without spin–orbit coupling, a wide gap in r²SCAN of an oxide of Bi is typically within about 10% of the measured edge of absorption."]}, "run_times": {"this_property": ["The learned potential PET-OMat, relaxations of a supercell with a vacancy (59 atoms, 1 defect position): 63 s on 16 vCPUs (AMD EPYC).", "r²SCAN relaxation in a fixed cell, 19 runs (8 k-points): from 42 s (59 atoms, 14 steps) to 4.0 min (59 atoms, spin-polarised, 13 steps) on 16 vCPUs, summing to 40 min.", "r²SCAN single point, 21 runs (59 atoms, spin-polarised): from 19 s to 3.0 min (both of those: 8 k-points) on 16 vCPUs, summing to 23 min.", "r²SCAN single point, 2 runs (10 atoms): 12 s (48 k-points) and 17 s (162 k-points) on 4 vCPUs.", "Together these used 17 vCPU-hours.", "Its runs, timed or not, include those on the perfect crystal, but not any shared ones behind its element's energy."]}}